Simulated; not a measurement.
{"material": "amorphous Ta₅₁Hf₄₉ oxide", "family": "optical oxide films and glasses", "design": {"base": "Ta", "second": "Hf", "second_percent": 49, "third": null, "third_percent": 0, "fourth": null, "fourth_percent": 0}, "nominal_atomic_percent": {"Hf": 15.05, "O": 69.28, "Ta": 15.67}, "method": "One cell of this glass, which learned potentials quenched from the melt and DFT then relaxed. One cell's values scatter about the glass's. Springs kept the hot anions from pairing. So fast a quench leaves more disorder than a real glass has, and the composition may really crystallise or unmix. VASP then calculated the cells in r²SCAN+rVV10 at one k-point, without spin. A cell counts as relaxed if no force is over 0.15 eV/Å. A learned potential proposes how the ions follow a strain or a field, and directions in which it slides are pinned. That can leave one cell's modulus a fifth too high. The moduli are Voigt's averages, an upper bound. Neighbours are counted within 1.32 times the cation's usual distance to its three nearest anions, and their means are over the cations. The mean bond length averages each kind of bond's median. The formation energy is from the elements' crystals and molecules, whose runs had their own cutoff and k-meshes, with no correction. The electrons' responses are plain r²SCAN's. The spectrum is of independent electrons on a finer mesh, with the empty bands raised by HSE06's shift. Tauc's line is fitted where α is 30,000 to 200,000 per cm, and no gap is given where it ends well below the cells' lowest transitions. The index is at 633 nm, from ε∞ in a finite field, with that spectrum's dispersion.", "check_against_measurements": {"summary": "Against measurements on dense films and bulk glasses of oxides and oxynitrides, this method's mean error, and its root-mean-square error in a change, were: density 1% low and 5% (45 cases); Young's modulus 18% low and 21% (29 cases); index 1% high and 3% (34 cases); dielectric constant κ 3% low and 37% (76 cases); Tauc gap 13% low and 23% (31 cases, and 1 with no value). Over amorphous materials of all sorts, they were 1% high and 2% for 50 bond lengths, and 1% high and 13% for 53 coordination numbers. No formation energy or thermal conductivity was compared.", "properties": {"density": {"bar": "met", "least_change_taken_as_resolved": "12%"}, "Young's modulus": {"bar": "missed, with an error in a change of 21% (23% among films), against a bar of 11% and 64% for predicting no change", "least_change_taken_as_resolved": "26%"}, "refractive index": {"bar": "missed, with an error in a change of 4.1% among films, against a bar of 3.5% and 19% for predicting no change", "least_change_taken_as_resolved": "7%"}, "dielectric constant κ": {"bar": "missed, with an error in a change of 37% (45% among films), against a bar of 15% and 90% for predicting no change", "least_change_taken_as_resolved": "57%"}, "Tauc gap": {"bar": "missed, with an error in a change of 23%, against a bar of 9% and 39% for predicting no change", "least_change_taken_as_resolved": "26%"}, "mean bond length": {"bar": "missed, with an error in a change of 2.7% among films, against a bar of 2% and 22% for predicting no change", "least_change_taken_as_resolved": "4%"}, "mean coordination number": {"bar": "missed, with an error in a change of 13% (15% among films), against a bar of 10% and 69% for predicting no change", "least_change_taken_as_resolved": "17%"}}}, "atoms_in_the_cell": {"Hf": 16, "O": 72, "Ta": 16}, "density_g_per_cm3": 8.271, "youngs_modulus_gpa": 105.526, "mean_coordination": 6.062, "mean_bond_length_angstrom": 2.036, "formation_energy_ev_per_atom": -3.346, "bulk_modulus_gpa": 98.042, "shear_modulus_gpa": 39.954, "failures": [], "structure_from_the_learned_potential": {"cubic_cell_side_angstrom": 11.197, "positions_angstrom": {"Hf": [[3.308, 10.333, 6.564], [7.879, 2.7, 4.882], [2.573, 0.551, 9.201], [2.232, 2.623, 0.467], [5.018, 3.281, 9.908], [10.796, 11.006, 10.885], [5.362, 4.728, 6.212], [7.577, 8.475, 2.191], [8.2, 10.112, 5.618], [10.93, 3.816, 6.399], [8.973, 9.237, 8.817], [8.632, 6.111, 5.531], [8.603, 1.549, 8.662], [10.202, 7.235, 11.149], [6.555, 7.312, 10.372], [3.693, 8.108, 8.953]], "O": [[6.791, 9.085, 0.416], [2.214, 6.913, 8.603], [8.097, 4.504, 2.036], [6.554, 6.643, 1.261], [4.968, 6.722, 5.894], [3.123, 7.128, 1.58], [4.449, 5.022, 10.874], [4.358, 0.605, 8.042], [4.591, 8.205, 10.754], [1.441, 0.895, 10.916], [4.375, 2.008, 3.089], [10.783, 8.384, 7.816], [6.396, 8.838, 5.361], [3.272, 9.741, 1.611], [2.571, 4.341, 1.657], [4.108, 10.878, 10.515], [8.282, 8.414, 6.899], [9.48, 0.555, 1.096], [10.27, 9.956, 5.514], [10.142, 2.936, 8.125], [9.916, 7.464, 4.737], [8.885, 11.089, 9.808], [0.899, 3.674, 10.582], [1.353, 9.873, 6.05], [5.797, 2.569, 5.556], [10.859, 0.239, 3.455], [6.853, 4.662, 4.653], [9.828, 5.092, 0.035], [9.258, 7.697, 1.585], [8.526, 7.502, 9.946], [10.411, 9.119, 10.304], [7.493, 6.998, 3.776], [9.31, 11.053, 7.392], [1.214, 7.103, 5.964], [7.147, 6.086, 6.88], [5.412, 4.174, 2.156], [3.683, 3.929, 5.407], [0.669, 3.756, 4.65], [0.812, 4.59, 7.954], [10.798, 6.161, 9.394], [7.801, 2.272, 6.91], [4.245, 2.344, 0.547], [1.046, 8.401, 3.377], [0.269, 0.157, 8.826], [2.002, 0.743, 7.185], [9.162, 2.915, 10.255], [6.854, 8.856, 8.848], [6.777, 10.982, 6.868], [2.631, 9.766, 8.554], [9.179, 4.159, 5.373], [6.681, 2.824, 0.203], [4.457, 0.541, 5.603], [5.557, 8.871, 2.737], [3.181, 2.506, 9.601], [7.265, 1.977, 2.934], [4.811, 6.267, 3.304], [6.564, 1.773, 9.028], [5.387, 6.865, 8.663], [10.984, 1.645, 5.952], [4.616, 8.912, 7.317], [0.915, 7.4, 0.453], [5.203, 3.765, 7.932], [8.313, 9.993, 3.345], [1.05, 2.26, 2.061], [5.848, 0.191, 1.407], [3.557, 9.066, 4.834], [10.197, 5.788, 6.795], [2.104, 1.414, 4.515], [7.133, 5.205, 10.238], [0.607, 9.98, 1.095], [9.662, 2.428, 3.496], [8.326, 0.748, 4.861]], "Ta": [[3.947, 5.479, 1.469], [8.132, 4.159, 0.148], [5.885, 1.345, 7.201], [9.133, 0.586, 2.92], [0.259, 8.443, 5.056], [1.723, 8.596, 1.638], [3.791, 2.137, 4.796], [5.769, 2.008, 1.747], [0.427, 2.093, 3.769], [4.871, 9.889, 0.635], [0.519, 6.765, 7.758], [10.755, 4.217, 9.545], [0.12, 0.032, 6.876], [6.664, 5.488, 2.833], [6.348, 7.892, 7.207], [4.954, 8.027, 4.32]]}}, "structure_relaxed_by_dft": {"cubic_cell_side_angstrom": 11.149, "positions_angstrom": {"Hf": [[3.245, 10.291, 6.48], [7.87, 2.696, 4.87], [2.472, 0.613, 9.048], [2.219, 2.591, 0.447], [4.995, 3.271, 9.864], [10.752, 10.991, 10.851], [5.314, 4.699, 6.178], [7.66, 8.348, 2.199], [8.125, 10.058, 5.577], [10.905, 3.875, 6.362], [8.951, 9.202, 8.757], [8.597, 6.141, 5.637], [8.573, 1.557, 8.624], [10.258, 7.271, 11.086], [6.585, 7.204, 10.319], [3.748, 8.405, 9.129]], "O": [[6.868, 8.974, 0.431], [2.285, 7.144, 8.68], [8.105, 4.347, 2.057], [6.77, 6.512, 1.235], [4.879, 6.706, 5.847], [2.987, 7.041, 1.839], [4.389, 4.96, 10.863], [4.313, 0.643, 8.053], [4.668, 7.884, 10.957], [1.473, 0.843, 10.856], [4.369, 1.929, 3.045], [10.794, 8.371, 7.677], [6.318, 8.807, 5.325], [3.284, 9.699, 1.668], [2.602, 4.226, 1.725], [4.066, 10.258, 10.302], [8.212, 8.324, 6.85], [9.415, 0.562, 1.088], [10.174, 9.921, 5.496], [10.099, 2.994, 8.075], [9.837, 7.425, 4.732], [8.841, 11.04, 9.761], [0.875, 3.64, 10.536], [1.313, 9.908, 5.926], [5.754, 2.561, 5.519], [10.772, 0.26, 3.464], [6.813, 4.614, 4.661], [9.758, 5.143, 0.001], [9.394, 7.703, 1.632], [8.569, 7.469, 9.897], [10.433, 9.121, 10.186], [7.445, 6.942, 3.789], [9.24, 11.014, 7.352], [1.272, 7.02, 5.939], [7.013, 6.041, 6.898], [5.396, 4.119, 2.121], [3.642, 3.938, 5.328], [0.666, 3.781, 4.597], [0.88, 4.642, 7.908], [10.887, 6.192, 9.392], [7.759, 2.283, 6.882], [4.227, 2.223, 0.475], [0.957, 8.396, 3.413], [0.221, 0.298, 8.748], [1.964, 0.831, 7.06], [9.132, 2.926, 10.22], [6.836, 8.809, 8.837], [6.732, 10.93, 6.868], [2.475, 9.812, 8.37], [9.144, 4.19, 5.37], [6.643, 2.829, 0.187], [4.423, 0.565, 5.603], [5.559, 8.768, 2.648], [3.121, 2.535, 9.549], [7.218, 1.873, 2.915], [4.868, 6.191, 3.248], [6.548, 1.767, 9.0], [5.281, 6.926, 8.676], [10.872, 1.701, 5.891], [4.581, 8.964, 7.335], [1.041, 7.496, 0.348], [5.153, 3.697, 7.875], [8.237, 9.933, 3.354], [0.927, 2.256, 1.973], [5.819, 0.144, 1.244], [3.535, 9.028, 4.776], [10.142, 5.805, 6.864], [2.068, 1.411, 4.416], [7.066, 5.135, 10.092], [0.554, 9.977, 1.145], [9.57, 2.438, 3.489], [8.279, 0.738, 4.865]], "Ta": [[3.905, 5.448, 1.505], [8.097, 4.165, 0.136], [5.838, 1.353, 7.17], [9.034, 0.576, 2.909], [0.231, 8.386, 5.112], [1.708, 8.614, 1.699], [3.749, 2.137, 4.748], [5.738, 1.951, 1.695], [0.381, 2.116, 3.716], [4.939, 9.646, 0.722], [0.682, 6.784, 7.773], [10.717, 4.254, 9.496], [0.065, 0.08, 6.789], [6.697, 5.381, 2.841], [6.247, 7.866, 7.205], [4.922, 7.961, 4.278]]}}, "run_times": ["melt and quench on the learned potential PET-MAD-S 1.6 (with VASP's single points, to correct its pressure), 4 runs (101 atoms): 5,577 to 7,570 s each on 4 vCPUs (AMD EPYC, Intel Xeon).", "r²SCAN+rVV10 relaxation in VASP, 6 runs (101 to 104 atoms): 450 to 1,852 s each on 16 vCPUs (AMD EPYC, Intel Xeon).", "r²SCAN response to a field in VASP, 4 runs (101 to 104 atoms): 1,215 to 2,492 s each on 16 vCPUs (AMD EPYC, Intel Xeon).", "r²SCAN+rVV10 force constants in VASP, 4 runs (101 to 104 atoms): 566 to 776 s each on 16 vCPUs (AMD EPYC).", "r²SCAN+rVV10 elastic constants in VASP, 6 runs (101 to 104 atoms): 996 to 1,447 s each on 16 vCPUs (AMD EPYC, Intel Xeon).", "HSE06 levels in VASP, 4 runs (101 to 104 atoms): 180 to 240 s each on 16 vCPUs (Intel Xeon).", "r²SCAN optical spectrum in VASP, 4 runs (101 to 104 atoms): 741 to 923 s each on 16 vCPUs (AMD EPYC, Intel Xeon).", "melt and quench on the learned potential PET-MAD-S 1.6, 2 runs (104 atoms): 3,476 to 3,808 s each on 4 vCPUs (Intel Xeon)."]}